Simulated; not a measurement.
{"formula": "Li2TiGeO5", "space_group": "P4/nmm", "property": "elastic stiffness", "method": {"name": "r²SCAN, from the stresses under strains of about 1% with the atoms relaxed, at 0 K", "program": "dft", "known_error": "In our tests of r²SCAN on semiconductors and insulators without moments, the bulk modulus was typically 6% from the measured one (167 crystals), and the shear modulus 4%, mostly too high (57)."}, "notes": ["The constants are the independent ones, in Voigt's notation, with x along a and y in the plane of a and b.", "The first three moduli are a polycrystal's, as Hill's means of Reuss's and Voigt's bounds, and they give the sound speeds and the Debye temperature. The hydrostatic bulk modulus is a single crystal's, in the limit of zero pressure. The minimum conductivity is Cahill's estimate of what vibrations alone would carry in the same solid fully disordered, at high temperature, and isn't the crystal's.", "An elastically stable crystal can still have unstable vibrations.", "The remaining notes are on the crystal's structure and ground state.", "In a wide-gap oxide of Ti, V, Nb, Ta, Mo or W, the gap in r²SCAN is typically 0 to 15% below the measured edge of absorption, by our tests."], "structure": {"origin_choice": 2, "cell": {"a": 6.603, "c": 4.432}, "sites": [["Li", "4d", 0, 0, 0], ["Ti", "2c", 0.25, 0.25, 0.3914], ["Ge", "2b", 0.75, 0.25, 0.5], ["O", "2c", 0.25, 0.25, 0.7756], ["O", "8i", 0.25, 0.5367, 0.2662]], "relaxed_in": "r²SCAN", "starting_structure": "a calculated one from the Materials Project"}, "values": {"bulk_modulus_GPa": 103, "shear_modulus_GPa": 56.6, "young_modulus_GPa": 144, "poisson_ratio": 0.27, "elastically_stable": true, "elastic_constants_GPa": {"C11": 225, "C12": 73.9, "C13": 77.3, "C33": 100, "C44": 66.5, "C66": 65.7}, "density_g_per_cm3": 3.68, "hydrostatic_bulk_modulus_GPa": 94.6, "bulk_modulus_bounds_GPa": [94.6, 112], "shear_modulus_bounds_GPa": [52.1, 61.2], "universal_anisotropy_index": 1.0, "bulk_over_shear_modulus": 1.82, "young_moduli_along_x_y_z_GPa": [164, 164, 60.1], "linear_compressibilities_along_x_y_z_per_TPa": [1.27, 1.27, 8.03], "longitudinal_sound_speed_km_per_s": 6.97, "transverse_sound_speed_km_per_s": 3.92, "mean_sound_speed_km_per_s": 4.36, "debye_temperature_K": 589, "minimum_lattice_thermal_conductivity_W_per_m_K": 1.7}, "ground_state": {"method": "r²SCAN", "program": "dft", "energy_above_hull_meV_per_atom": 1, "magnetic_order": "none"}, "run_times": {"this_property": ["r²SCAN relaxation in a fixed cell for the elastic constants, 4 runs (18 atoms, 90 k-points, 5 steps): 9 to 18 s each on 16 vCPUs (AMD EPYC), summing to 55 s."]}}